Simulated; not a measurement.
{"formula": "MnTiO3", "space_group": "R-3", "property": "orbital make-up of the electronic states", "method": {"name": "r²SCAN+U (U = 1.7 eV on Mn and 1.4 eV on Ti), with Löwdin's projections of the states", "program": "our DFT code", "known_error": "In our tests on eleven compounds of Cr to Ni, VASP's U, which acts on other orbitals than our DFT code's, gave the d states 1 to 9 points more of the valence edge, in one made the lowest empty state another band's, and moved the d states' centre up by up to 0.4 eV and the anion's p down by up to 0.6 in the five where those were compared, while another choice of orbitals often changes a share by 10 to 60% of itself."}, "notes": ["Our DFT code projects the states on free atoms' orbitals, made orthogonal by Löwdin's method, and our own script averages over energy, so counts and shares are approximate.", "A shell's centre is the mean energy of the middle 80% of its filled states, over all its element's atoms, and its marks are the means around their 10% and 90% points. Its count includes its share of the bonds, so a formally empty shell has one too.", "What a shell has below the lowest energy that is counted, as in the 2s bands of N, O and F, is left out, so its count can be short.", "Energies are from the valence-band top, and states are counted down to −12 eV. A shell may have gaps between its marks, so its centre is a mean and needn't be a level. Weight in a distant band can pull a mark far out, and the centre too.", "The U lowers the filled states of the shell that it acts on and raises the empty ones, so these figures depend on its size.", "The shares of the highest filled and the lowest empty state are means over any states that are degenerate with them. Those within 0.3 eV can differ, since a flatter band nearby can outweigh that state.", "The rest of the states lies in shells that aren't named, such as most elements' outer s, or in no orbital, as between the atoms. Most metals' empty p shells aren't projected on, so their neighbours' counts and shares take in part of that weight.", "The remaining notes are on the crystal's structure and ground state.", "In our tests on oxides of divalent Mn or Ni, the gap in r²SCAN with a U was mostly too narrow, by up to 1.8 eV.", "r²SCAN+U can choose the wrong magnetic order, or give one to a crystal that really has none."], "values": {"filled_shells": {"Mn 3d": {"electrons_per_atom": 5.1, "centre_eV": -2.34, "lower_mark_eV": -4.9, "upper_mark_eV": -0.2}, "Ti 3d": {"electrons_per_atom": 1.9, "centre_eV": -4.08, "lower_mark_eV": -5.6, "upper_mark_eV": -1.3}, "O 2p": {"electrons_per_atom": 5.0, "centre_eV": -3.55, "lower_mark_eV": -5.4, "upper_mark_eV": -1.5}}, "shares_within_0.3_eV_of_the_valence_band_top_percent": {"Mn 3d": 49, "O 2p": 40, "Ti 3d": 7, "the rest": 3}, "shares_within_0.3_eV_of_the_conduction_band_bottom_percent": {"Ti 3d": 81, "O 2p": 11, "Mn 3d": 4, "the rest": 4}, "shares_of_the_highest_filled_state_percent": {"Mn 3d": 48, "O 2p": 43, "Ti 3d": 6, "the rest": 3}, "shares_of_the_lowest_empty_state_percent": {"Ti 3d": 82, "O 2p": 8, "Mn 3d": 4, "the rest": 6}}, "structure": {"cell": {"a": 5.143, "c": 14.29}, "sites": [["Mn", "6c", 0, 0, 0.1408], ["Ti", "6c", 0, 0, 0.3525], ["O", "18f", 0.015, 0.3775, 0.9227]], "relaxed_in": "r²SCAN+U (U = 1.7 eV on Mn and 1.4 eV on Ti)", "starting_structure": "a measured one from the Crystallography Open Database"}, "ground_state": {"method": "r²SCAN+U", "program": "our DFT code", "energy_above_hull_meV_per_atom": 0, "magnetic_order": "antiferromagnetic"}, "run_times": {"this_property": ["Our DFT code, r²SCAN+U single point with density of states (10 atoms, 6×6×6 k-mesh, 13×13×13 k-mesh for the density of states, spin-polarised): 33 s on 16 vCPUs (AMD EPYC)."]}}